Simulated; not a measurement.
{"formula": "Ru2TiSn", "space_group": "Fm-3m", "property": "vacancy", "of": {"defect": "Sn vacancy", "charge": 0}, "method": {"name": "r²SCAN supercell, relaxed in a fixed cell", "program": "dft", "known_error": "In 25 pure metals the vacancy's energy was 0.3 eV from the measured one on average and up to 1.1 eV off, and five vacancies other than O's in compounds with a gap were 0.2 to 1.1 eV too low; no alloy or metallic compound was checked, and of magnetic compounds only two oxides, whose O vacancies were 0.3 and 0.9 eV too high."}, "notes": ["Only the neutral defect was calculated, though in a crystal with a gap a charged one may cost less.", "The values leave out spin–orbit coupling.", "The remaining notes are on the crystal's structure and ground state.", "In an intermetallic compound, boride, carbide or silicide of a transition metal, the gap in r²SCAN can be too wide as well as too narrow."], "values": {"formation_energy_with_its_atom_put_in_its_element_eV": null, "element_as": null, "change_of_net_moment_muB": null}, "structure": {"cell": {"a": 6.252}, "sites": [["Ru", "8c", 0.25, 0.25, 0.25], ["Ti", "4a", 0, 0, 0], ["Sn", "4b", 0.5, 0.5, 0.5]], "relaxed_in": "r²SCAN", "starting_structure": "a calculated one from the Materials Cloud three-dimensional crystals database, as copied in the data set Massive Atomic Diversity"}, "ground_state": {"method": "r²SCAN", "program": "dft", "energy_above_hull_meV_per_atom": 0, "magnetic_order": "none"}, "notes_on_the_results": {"notes": ["Its energy isn't settled. The electrons or holes that it frees crowd the bands of so small a supercell, which can make its energy far too high. In a supercell of 64 atoms that repeats every 10.8 Å, the calculation gave 2.17 eV for the vacancy, against grey Sn (space group Fd-3m). That is after 2.47 eV was taken off, by an estimate, for electrons or holes that crowd the bands. A lone vacancy's energy in this crystal may be very different, so nothing here counts as a value. A learned potential (PET-OMat) gave DFT its first guess."]}, "run_times": {"this_property": ["The learned potential PET-OMat, relaxations of a supercell with a vacancy (63 atoms, 1 defect position): 27 s on 16 vCPUs (AMD EPYC).", "r²SCAN relaxation in a fixed cell, 4 runs (3×3×3 k-mesh): from 17 s (63 atoms, 4 steps) to 89 s (63 atoms, spin-polarised, 5 steps) on 16 vCPUs (AMD EPYC), summing to 3.0 min.", "r²SCAN single point, 6 runs (63 atoms): from 15 s (3×3×3 k-mesh) to 83 s (3×3×3 k-mesh, spin-polarised) on 16 vCPUs (AMD EPYC), summing to 3.7 min.", "r²SCAN single point, 2 runs (4 atoms): 5 s (432 k-points) and 6 s (1,024 k-points) on 4 vCPUs (AMD EPYC).", "Together these used 1.9 vCPU-hours.", "Its runs, timed or not, include those on the perfect crystal, but not any shared ones behind its element's energy."]}}